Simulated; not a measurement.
{"formula": "MgCo4Zn8", "space_group": "I4/mmm", "property": "magnetic moments under pressure", "method": {"name": "r²SCAN, from cells of slightly less and more volume with the shape and atoms relaxed, at 0 K", "program": "dft", "known_error": "In our tests of r²SCAN on three strongly magnetic metals, the net moment's fall with pressure was within 12% of the measured one in two of them, but three times too small in YFe₂, and in 29 crystals whose d ln m/d ln V was 1 or more, another meta-GGA found no magnetic order in half, and typically differed by a factor of two in the rest."}, "notes": ["The remaining notes are on the crystal's structure and ground state.", "r²SCAN puts the magnetic metals Cr, Fe and Co too low in energy beside many of their compounds, so one that has been made can seem unstable, most of all where that element is among its competing phases.", "r²SCAN can give a metal moments that are too large, or that the real one lacks, and can choose the wrong order."], "caution": "Some of these results are doubtful; see the notes after them.", "structure": {"cell": {"a": 8.515, "c": 4.893}, "sites": [["Mg", "2a", 0, 0, 0], ["Co", "8f", 0.25, 0.25, 0.25], ["Zn", "8i", 0.3286, 0, 0], ["Zn", "8j", 0.2764, 0.5, 0]], "relaxed_in": "r²SCAN", "starting_structure": "a calculated one from the Alexandria database"}, "values": {"log_moment_slope_with_log_volume": 0.77, "hydrostatic_bulk_modulus_GPa": 108}, "ground_state": {"method": "r²SCAN", "program": "dft", "energy_above_hull_meV_per_atom": 32, "magnetic_order": "ferromagnetic", "kind_of_order_is_decided_in_this_method": false}, "notes_on_the_results": {"notes": ["With 2% less and more volume (steps of 0.02 in ln V), and the shape and atoms relaxed, in the same magnetic order, the pressure changes by +2.27 and −2.05 GPa, which is a bulk modulus of 108 GPa. Each 1% of volume changes a by 0.34% and c by 0.31%.", "The integral of the spin density's size, which is 0.54 μB per atom, changes by −1.56% when squeezed and by +1.50% when stretched, so d ln m/d ln V is 0.77. The net moment changes by −0.059 and +0.052 μB per formula unit.", "Its elastic constants didn't settle whether the structure is mechanically stable, and these results are for it with its symmetry kept.", "The remaining notes are on the crystal's structure and ground state.", "The magnetic order is undecided, since the lowest states are too close to rank with confidence."]}, "run_times": {"this_property": ["r²SCAN relaxation in a fixed cell, 5 runs (13 atoms, 500 k-points, spin-polarised): from 15 s to 40 s (both of those: 3 steps) on 16 vCPUs, summing to 2.4 min."]}}